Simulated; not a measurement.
{"formula": "Mg3CdTe4", "space_group": "P-43m", "property": "vacancy", "of": {"defect": "Cd vacancy", "charge": 0}, "method": {"name": "r²SCAN+rVV10 supercell, relaxed in a fixed cell", "program": "dft", "known_error": "In 25 pure metals the vacancy's energy was 0.3 eV from the measured one on average and up to 1.1 eV off, and five vacancies other than O's in compounds with a gap were 0.2 to 1.1 eV too low; no alloy or metallic compound was checked, and of magnetic compounds only two oxides, whose O vacancies were 0.3 and 0.9 eV too high."}, "notes": ["It is in a supercell of 64 atoms that repeats every 12.9 Å.", "In the compound the chemical potential of Cd is at most its element's, and wherever it is lower, the vacancy costs less by as much.", "A hybrid might put the form with bonded anions lowest, since a functional without exact exchange favours holes that are spread out. HSE with 34.5% exact exchange and spin–orbit coupling puts the Te–Te pair of CdTe's Cd vacancy 0.52 eV under the tetrahedral form (Kavanagh et al., arXiv:2103.00984).", "Only the neutral defect was calculated, though in a crystal with a gap a charged one may cost less.", "The values leave out spin–orbit coupling.", "The remaining notes are on the crystal's structure and ground state.", "The gap in r²SCAN+rVV10 is typically 20 to 30% too narrow, by our tests.", "With spin–orbit coupling a gap in r²SCAN+rVV10 is usually too narrow, so it needn't be nearer the real one than the gap without."], "values": {"formation_energy_with_its_atom_put_in_its_element_eV": 3.47, "the_same_with_no_atom_moved_eV": 3.55, "element_as": "hcp Cd (space group P6_3/mmc)", "change_of_net_moment_muB": 2.0}, "structure": {"cell": {"a": 6.458}, "sites": [["Mg", "3c", 0, 0.5, 0.5], ["Cd", "1a", 0, 0, 0], ["Te", "4e", 0.253, 0.253, 0.253]], "relaxed_in": "r²SCAN+rVV10", "starting_structure": "an ordered model of a disordered alloy, made by putting other elements into a structure from the Materials Project or the Crystallography Open Database and relaxing it with the learned potential PET-OMat"}, "ground_state": {"method": "r²SCAN+rVV10", "program": "dft", "energy_above_hull_meV_per_atom": 2, "magnetic_order": "none"}, "notes_on_the_results": {"notes": ["Relaxing moves the nearest atoms: 4 Te by 0.19 Å inwards.", "The crystal's gap in r²SCAN+rVV10 is 2.41 eV, and the vacancy leaves 2.0 empty states about 0.2 eV above the valence band.", "A learned potential (PET-OMat) gave DFT its first guess, and found no other low minimum by pushing the atoms around this vacancy. A further starting structure for DFT had a new bond between two of the vacancy's anions. That gave no clearly lower form. Also relaxed: the same site from a starting structure with bonded anions, 0.18 eV higher (its largest move is Te's 0.90 Å, its shortest new contact is Te–Te at 2.82 Å and its highest filled level lies about 0.3 eV above the valence band)."]}, "run_times": {"this_property": ["The learned potential PET-OMat, relaxations of a supercell with a vacancy (63 atoms, 1 defect position): 24 s on 16 vCPUs (AMD EPYC).", "r²SCAN+rVV10 relaxation in a fixed cell, 4 runs (4 k-points): from 24 s (63 atoms, 4 steps) to 57 s (63 atoms, 6 steps) on 16 vCPUs (AMD EPYC), summing to 2.4 min.", "r²SCAN+rVV10 single point, 8 runs (63 atoms, spin-polarised): from 30 s (4 k-points) to 98 s (3×3×3 k-mesh) on 16 vCPUs (AMD EPYC), summing to 6.0 min.", "r²SCAN+rVV10 single point, 2 runs (8 atoms): 7 s (32 k-points) and 11 s (6×6×6 k-mesh) on 4 vCPUs (AMD EPYC).", "Together these used 2.4 vCPU-hours.", "Its runs, timed or not, include those on the perfect crystal, but not any shared ones behind its element's energy."]}}